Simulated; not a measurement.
{"subject": "A step of wet etching: the Si–N bond of Si(NH₂)₂F–NHSiH₃, attacked in water by F⁻, with 3 further water molecules", "context": "The cluster is a free molecule that stands for one site of silicon nitride, with no lattice to hold it. The etchant is met in ammonium fluoride and buffered HF. Clusters and etchants are crossed systematically, so this needn't be a workable etch, and one step's rate isn't a film's etch rate.", "cluster_smiles": "N[Si:1](N)(F)[NH:2][SiH3]", "etchant_smiles": "[F-:3]", "numbered_atoms": "1 is the centre, 2 leaves it, and 3 or an atom like it attacks. Protons on N, O, S and halogens are free to move, so the names are of the starting forms.", "total_charge": -1, "method": {"search": "A learned potential (OrbMol-v2), with a correction for the solvent that we fitted to DFT, searched at random for the complexes, intermediates and saddles, with protons passing directly or by way of the other molecules. It kept only paths on which the named etchant breaks the named bond, though a water may bind the centre too, and which leave the cluster's other bonds whole. So an attack by another of the molecules, on another bond or on a capping group may be faster. Most of that search ran on a quicker network that we taught to copy the potential, which then refined the lowest. All structures are closed shells, so no path by way of radicals, or of the solid's own electrons and holes, was searched.", "structures_and_vibrations": "B3LYP-D4 in PySCF, in a C-PCM continuum of water with SMD's radii (but at least 2 Å for metals), then converged the lowest candidates, followed each saddle downhill to both its ends by relaxations in short steps, and gave the vibrations, by differences of its forces. Its basis is def2-SVP on H to F, and def2-TZVP on heavier atoms without the main groups' f functions, with diffuse functions on N, chalcogens and halogens. Every structure, vibration and energy here is from DFT or beyond. ", "energies": "Final energies are single points by PySCF, in the def2-TZVPD basis with density fitting, in SMD's continuum of water at 25 °C, with SMD18's radii for Br and I and at least 2 Å for each metal. Elements past Kr have def2's scalar-relativistic core potentials, and there is no other relativity, no spin–orbit coupling and no counterpoise correction. The second continuum is C-PCM, with 1.2 times the van der Waals radii (1.32 Å for H, and at least 2.4 Å for metals) and no surface tensions. The values in a vacuum are on the same structures. There most ions with two or more negative charges don't bind their last electrons, which only the basis holds in. CCSD(T) is a composite estimate of its basis limit in a vacuum, with ωB97M-V's solvation energy added: Hartree–Fock in quadruple zeta, MP2's correlation extrapolated from triple and quadruple zeta (both by PySCF), and Psi4's DLPNO-CCSD(T) less its local MP2 in triple zeta, with its normal cut-offs, but for a tight one on pairs and looser ones on triples. The bases are jun-cc-pV(n+d)Z for H, B to F and Al to Cl, cc-pwCVnZ for the d block, and aug-cc-pwCVnZ less its highest diffuse shell for the heavier p block, with core potentials from Cu on. The d block's outer cores and the heavier p block's d shells are correlated, and other cores are frozen. On 14 small reactions of ours, the local approximation was 0.014 eV (0.6% of their mean size) from canonical CCSD(T) on average, and at most 0.04 eV (3%), and bound every complex a little too weakly.", "charges_and_bond_orders": "Charges, Wiberg's bond orders (both in intrinsic atomic orbitals) and frontier levels are ωB97M-V's in SMD. Atoms are numbered by their lines in that point's own structure, and angles are in degrees.", "free_energies": "A free energy adds to each method's energy the zero-point and thermal terms of a rigid rotor and harmonic oscillator, with Grimme's free-rotor entropy for soft modes, at 1 mol/L. Each state is the lowest arrangement that was found for it, with no symmetry number or entropy of conformers, so values are for one bond. Changes of conformer and of hydrogen bonds, the moves of protons away from an intermediate's centre or within the reactants' and products' complexes, and a metal's uptake of water are all taken to be fast.", "barriers_and_rates": "The barrier is the largest rise in free energy along the path, from the separate reactants, their complex, or any intermediate that is reached before that rise's top. B3LYP-D4, with estimated thermal terms, judges which minima off the path are so reached. But where such a minimum seemed deep enough to raise the barrier, and its way in lay within about 30 kJ/mol of that top, ωB97M-V at 25 °C settles it for all methods. Every method's barrier is along the path that is lowest by ωB97M-V, which needn't be its own lowest. Rates are Eyring's, with no tunnelling or recrossing. The continuum is that of pure water at 25 °C at every temperature, which is a rough stand-in for a hot or concentrated bath, and its own entropy is counted in the energy. Bringing molecules together costs a gas's entropy here, so a barrier from the separate reactants probably grows too fast with temperature, by roughly 15 kJ/mol in 100 K, and these rates give no reliable activation energy."}, "known_errors": "These calculations missed their check against measurements, in every method. On 31 measured rates of molecules in water, ωB97M-V's barriers are 13 kJ/mol (17%) off on average, which is over a hundredfold in rate. It orders 49 of 53 clearly different pairs of molecules' rates rightly, but its differences are about as far off as the measured ones are large. Against 19 etch rates of Si, Ge and their compounds, each taken as one site's barrier, it's 27 kJ/mol (30%) off, and orders only 16 of 21 clear pairs rightly, so it doesn't predict selectivities. Its 22 activation energies are 30 kJ/mol (51%) too low on average. No molecule tested an oxidation, fluoride's attack on Si, or any bond of Si or Ge but Si–O, and nothing tested HfO₂, ZrO₂, a low-k film or any III–V compound but AlN. For Si–N bonds, ωB97M-V's barriers are 38 kJ/mol (40%) too low on average against six etch rates of silicon nitride, and they wrongly make it faster than silica in dilute HF. In our own tests, three new searches in place of the one, with an earlier and less thorough way of following them up, moved 102 barriers by 4 kJ/mol (6%) on average, 13 of them by over 10, and by at most 26. Converging and vibrating the structures again in a triple-zeta basis on every atom moved 21 smaller cases' barriers by 1.2 kJ/mol (1.4%) on average, and by at most 4. The forces leave out the grid's response. Adding it, on a finer grid, moved 34 structures' free energies by 0.3 kJ/mol on average (0.4% of a typical barrier), and by at most 3.", "separate_reactants": {"about": "The zero of every level is the cluster alone at 1 mol/L, and the etchant together with its waters at 1 mol/L, each in the continuum.", "cluster": {"centre": "Si2", "centre's_charge": 1.85, "centre's_neighbours": [{"atoms": "Si2–N5", "group": "NH(Si), which leaves", "length_ang": 1.715, "bond_order": 0.76, "charge": -1.21, "hydrogen_bonds_accepted": 0}, {"atoms": "Si2–N1", "group": "NH₂", "length_ang": 1.704, "bond_order": 0.82, "charge": -1.06, "hydrogen_bonds_accepted": 0, "angle_from_the_leaving_atom": 121}, {"atoms": "Si2–N3", "group": "NH₂", "length_ang": 1.691, "bond_order": 0.86, "charge": -1.05, "hydrogen_bonds_accepted": 0, "angle_from_the_leaving_atom": 106}, {"atoms": "Si2–F4", "group": "F", "length_ang": 1.635, "bond_order": 0.59, "charge": -0.6, "hydrogen_bonds_accepted": 0, "angle_from_the_leaving_atom": 104}], "highest_filled_eV": -9.524, "lowest_empty_eV": 0.815}, "etchant_with_its_waters": {"molecules": "F⁻ + 3 H₂O", "highest_filled_eV": -11.043, "imaginary_modes_counted_as_real_per_cm": ["44i"]}}, "mechanism": "associative: the centre takes a new group, and the bond breaks afterwards", "lowest_path_found": [{"point": "the reactants' complex", "molecules": "Si₂H₈N₃F + F⁻ + 3 H₂O", "free_energy_at_25_C_kJ_per_mol": {"ωB97M-V": 25.1, "PBE0-D3(BJ)": 20.8, "r²SCAN-D4": 19.1, "LC-ωPBE-D3(BJ)": 28.2, "CCSD(T)": 26.8, "ωB97M-V in C-PCM": 31.5}, "energy_without_thermal_terms_by_ωB97M-V_kJ_per_mol": -44.8, "centre": "Si2", "centre's_charge": 1.85, "centre's_neighbours": [{"atoms": "Si2–N5", "group": "NH(Si), which leaves", "length_ang": 1.699, "bond_order": 0.81, "charge": -1.21, "hydrogen_bonds_accepted": 0}, {"atoms": "Si2–N1", "group": "NH₂", "length_ang": 1.711, "bond_order": 0.81, "charge": -1.03, "hydrogen_bonds_accepted": 1, "angle_from_the_leaving_atom": 113}, {"atoms": "Si2–N3", "group": "NH₂", "length_ang": 1.712, "bond_order": 0.81, "charge": -1.03, "hydrogen_bonds_accepted": 1, "angle_from_the_leaving_atom": 113}, {"atoms": "Si2–F4", "group": "F", "length_ang": 1.64, "bond_order": 0.59, "charge": -0.59, "hydrogen_bonds_accepted": 0, "angle_from_the_leaving_atom": 102}], "imaginary_modes_counted_as_real_per_cm": ["26i"]}, {"point": "saddle 1", "what": "Between the two ends of its descents, Si2–O10 forms and H23 moves from O10 to F7.", "unstable_mode_per_cm": "102i", "that_mode_mostly_changes": ["Si2–O10"], "free_energy_at_25_C_kJ_per_mol": {"ωB97M-V": 71.7, "PBE0-D3(BJ)": 73.7, "r²SCAN-D4": 67.9, "LC-ωPBE-D3(BJ)": 74.5, "CCSD(T)": 79.0, "ωB97M-V in C-PCM": 71.0}, "energy_without_thermal_terms_by_ωB97M-V_kJ_per_mol": 0.3, "centre": "Si2", "centre's_charge": 1.8, "centre's_neighbours": [{"atoms": "Si2–N5", "group": "NH(Si), which leaves", "length_ang": 1.74, "bond_order": 0.72, "charge": -1.2, "hydrogen_bonds_accepted": 0}, {"atoms": "Si2–N1", "group": "NH₂", "length_ang": 1.739, "bond_order": 0.75, "charge": -1.02, "hydrogen_bonds_accepted": 1, "angle_from_the_leaving_atom": 116}, {"atoms": "Si2–N3", "group": "NH₂", "length_ang": 1.713, "bond_order": 0.83, "charge": -1.04, "hydrogen_bonds_accepted": 0, "angle_from_the_leaving_atom": 117}, {"atoms": "Si2–F4", "group": "F", "length_ang": 1.692, "bond_order": 0.51, "charge": -0.65, "hydrogen_bonds_accepted": 0, "angle_from_the_leaving_atom": 98}, {"atoms": "Si2–O10", "group": "OH₂", "length_ang": 2.161, "bond_order": 0.26, "charge": -0.73, "hydrogen_bonds_accepted": 1, "angle_from_the_leaving_atom": 87}], "other_changing_bonds": [{"atoms": "F7–H23", "length_ang": 1.365, "bond_order": 0.24}, {"atoms": "O10–H23", "length_ang": 1.06, "bond_order": 0.6}]}, {"point": "intermediate 1", "what": "an adduct", "molecules": "Si₂H₉N₃OF⁻ + HF + 2 H₂O", "free_energy_at_25_C_kJ_per_mol": {"ωB97M-V": 53.1, "PBE0-D3(BJ)": 49.0, "r²SCAN-D4": 43.8, "LC-ωPBE-D3(BJ)": 54.7, "CCSD(T)": 56.0, "ωB97M-V in C-PCM": 46.4}, "energy_without_thermal_terms_by_ωB97M-V_kJ_per_mol": -25.3, "centre": "Si2", "centre's_charge": 1.79, "centre's_neighbours": [{"atoms": "Si2–N5", "group": "NH(Si), which leaves", "length_ang": 1.745, "bond_order": 0.73, "charge": -1.19, "hydrogen_bonds_accepted": 0}, {"atoms": "Si2–N1", "group": "NH₂", "length_ang": 1.768, "bond_order": 0.71, "charge": -1.0, "hydrogen_bonds_accepted": 1, "angle_from_the_leaving_atom": 120}, {"atoms": "Si2–N3", "group": "NH₂", "length_ang": 1.76, "bond_order": 0.73, "charge": -1.01, "hydrogen_bonds_accepted": 1, "angle_from_the_leaving_atom": 122}, {"atoms": "Si2–F4", "group": "F", "length_ang": 1.756, "bond_order": 0.44, "charge": -0.66, "hydrogen_bonds_accepted": 0, "angle_from_the_leaving_atom": 90}, {"atoms": "Si2–O10", "group": "OH", "length_ang": 1.833, "bond_order": 0.47, "charge": -0.84, "hydrogen_bonds_accepted": 1, "angle_from_the_leaving_atom": 90}]}, {"point": "saddle 2", "what": "Between the two ends of its descents, H13 moves from O8 to N3 and H20 moves from F7 to O8.", "unstable_mode_per_cm": "906i", "that_mode_mostly_changes": ["N3–H13", "O8–H13", "F7–H20"], "free_energy_at_25_C_kJ_per_mol": {"ωB97M-V": 65.2, "PBE0-D3(BJ)": 53.2, "r²SCAN-D4": 44.9, "LC-ωPBE-D3(BJ)": 61.4, "CCSD(T)": 72.7, "ωB97M-V in C-PCM": 58.1}, "energy_without_thermal_terms_by_ωB97M-V_kJ_per_mol": -4.3, "centre": "Si2", "centre's_charge": 1.81, "centre's_neighbours": [{"atoms": "Si2–N5", "group": "NH(Si), which leaves", "length_ang": 1.747, "bond_order": 0.74, "charge": -1.18, "hydrogen_bonds_accepted": 0}, {"atoms": "Si2–N1", "group": "NH₂", "length_ang": 1.768, "bond_order": 0.72, "charge": -0.99, "hydrogen_bonds_accepted": 1, "angle_from_the_leaving_atom": 121}, {"atoms": "Si2–N3", "group": "NH₂", "length_ang": 1.806, "bond_order": 0.62, "charge": -0.92, "hydrogen_bonds_accepted": 1, "angle_from_the_leaving_atom": 119}, {"atoms": "Si2–F4", "group": "F", "length_ang": 1.779, "bond_order": 0.42, "charge": -0.67, "hydrogen_bonds_accepted": 0, "angle_from_the_leaving_atom": 88}, {"atoms": "Si2–O10", "group": "OH", "length_ang": 1.758, "bond_order": 0.58, "charge": -0.97, "hydrogen_bonds_accepted": 0, "angle_from_the_leaving_atom": 96}], "other_changing_bonds": [{"atoms": "N3–H13", "length_ang": 1.367, "bond_order": 0.37}, {"atoms": "F7–H20", "length_ang": 1.206, "bond_order": 0.35}, {"atoms": "O8–H13", "length_ang": 1.159, "bond_order": 0.49}, {"atoms": "O8–H20", "length_ang": 1.149, "bond_order": 0.49}]}, {"point": "intermediate 2", "what": "an adduct", "molecules": "Si₂H₁₀N₃OF + F⁻ + 2 H₂O", "free_energy_at_25_C_kJ_per_mol": {"ωB97M-V": -2.4, "PBE0-D3(BJ)": -2.3, "r²SCAN-D4": -11.9, "LC-ωPBE-D3(BJ)": 0.4, "CCSD(T)": 2.2, "ωB97M-V in C-PCM": -1.3}, "energy_without_thermal_terms_by_ωB97M-V_kJ_per_mol": -91.9, "centre": "Si2", "centre's_charge": 1.8, "centre's_neighbours": [{"atoms": "Si2–N5", "group": "NH(Si), which leaves", "length_ang": 1.74, "bond_order": 0.75, "charge": -1.18, "hydrogen_bonds_accepted": 0}, {"atoms": "Si2–N1", "group": "NH₂", "length_ang": 1.748, "bond_order": 0.74, "charge": -1.02, "hydrogen_bonds_accepted": 1, "angle_from_the_leaving_atom": 125}, {"atoms": "Si2–N3", "group": "NH₃", "length_ang": 2.026, "bond_order": 0.4, "charge": -0.78, "hydrogen_bonds_accepted": 0, "angle_from_the_leaving_atom": 89}, {"atoms": "Si2–F4", "group": "F", "length_ang": 1.729, "bond_order": 0.46, "charge": -0.65, "hydrogen_bonds_accepted": 0, "angle_from_the_leaving_atom": 90}, {"atoms": "Si2–O10", "group": "OH", "length_ang": 1.664, "bond_order": 0.72, "charge": -0.96, "hydrogen_bonds_accepted": 0, "angle_from_the_leaving_atom": 117}]}, {"point": "saddle 3", "what": "Between the two ends of its descents, Si2–F7 forms.", "unstable_mode_per_cm": "157i", "that_mode_mostly_changes": ["Si2–F7"], "free_energy_at_25_C_kJ_per_mol": {"ωB97M-V": 63.0, "PBE0-D3(BJ)": 71.6, "r²SCAN-D4": 57.1, "LC-ωPBE-D3(BJ)": 70.6, "CCSD(T)": 71.2, "ωB97M-V in C-PCM": 67.3}, "energy_without_thermal_terms_by_ωB97M-V_kJ_per_mol": -21.8, "centre": "Si2", "centre's_charge": 1.8, "centre's_neighbours": [{"atoms": "Si2–N5", "group": "NH(Si), which leaves", "length_ang": 1.764, "bond_order": 0.68, "charge": -1.2, "hydrogen_bonds_accepted": 0}, {"atoms": "Si2–N1", "group": "NH₂", "length_ang": 1.8, "bond_order": 0.68, "charge": -0.99, "hydrogen_bonds_accepted": 1, "angle_from_the_leaving_atom": 102}, {"atoms": "Si2–N3", "group": "NH₃", "length_ang": 1.994, "bond_order": 0.41, "charge": -0.76, "hydrogen_bonds_accepted": 0, "angle_from_the_leaving_atom": 97}, {"atoms": "Si2–F4", "group": "F", "length_ang": 1.715, "bond_order": 0.51, "charge": -0.64, "hydrogen_bonds_accepted": 0, "angle_from_the_leaving_atom": 103}, {"atoms": "Si2–F7", "group": "F", "length_ang": 2.309, "bond_order": 0.19, "charge": -0.69, "hydrogen_bonds_accepted": 2, "angle_from_the_leaving_atom": 169}, {"atoms": "Si2–O10", "group": "OH", "length_ang": 1.723, "bond_order": 0.64, "charge": -0.94, "hydrogen_bonds_accepted": 0, "angle_from_the_leaving_atom": 94}]}, {"point": "intermediate 3", "what": "an adduct", "molecules": "Si₂H₁₀N₃OF₂⁻ + 2 H₂O", "free_energy_at_25_C_kJ_per_mol": {"ωB97M-V": 30.5, "PBE0-D3(BJ)": 36.0, "r²SCAN-D4": 21.3, "LC-ωPBE-D3(BJ)": 36.9, "CCSD(T)": 36.5, "ωB97M-V in C-PCM": 33.8}, "energy_without_thermal_terms_by_ωB97M-V_kJ_per_mol": -62.0, "centre": "Si2", "centre's_charge": 1.81, "centre's_neighbours": [{"atoms": "Si2–N5", "group": "NH(Si), which leaves", "length_ang": 1.852, "bond_order": 0.58, "charge": -1.16, "hydrogen_bonds_accepted": 1}, {"atoms": "Si2–N1", "group": "NH₂", "length_ang": 1.833, "bond_order": 0.61, "charge": -0.98, "hydrogen_bonds_accepted": 1, "angle_from_the_leaving_atom": 92}, {"atoms": "Si2–N3", "group": "NH₃", "length_ang": 2.027, "bond_order": 0.38, "charge": -0.76, "hydrogen_bonds_accepted": 0, "angle_from_the_leaving_atom": 89}, {"atoms": "Si2–F4", "group": "F", "length_ang": 1.736, "bond_order": 0.48, "charge": -0.67, "hydrogen_bonds_accepted": 0, "angle_from_the_leaving_atom": 92}, {"atoms": "Si2–F7", "group": "F", "length_ang": 1.761, "bond_order": 0.45, "charge": -0.65, "hydrogen_bonds_accepted": 0, "angle_from_the_leaving_atom": 89}, {"atoms": "Si2–O10", "group": "OH", "length_ang": 1.766, "bond_order": 0.58, "charge": -0.97, "hydrogen_bonds_accepted": 0, "angle_from_the_leaving_atom": 175}]}, {"point": "saddle 4", "what": "Between the two ends of its descents, H22 moves from O9 to N5.", "unstable_mode_per_cm": "999i", "that_mode_mostly_changes": ["O9–H22", "N5–H22"], "free_energy_at_25_C_kJ_per_mol": {"ωB97M-V": 50.5, "PBE0-D3(BJ)": 50.2, "r²SCAN-D4": 33.5, "LC-ωPBE-D3(BJ)": 53.0, "CCSD(T)": 57.3, "ωB97M-V in C-PCM": 55.4}, "energy_without_thermal_terms_by_ωB97M-V_kJ_per_mol": -35.3, "centre": "Si2", "centre's_charge": 1.82, "centre's_neighbours": [{"atoms": "Si2–N5", "group": "NH₂(Si), which leaves", "length_ang": 1.931, "bond_order": 0.48, "charge": -1.04, "hydrogen_bonds_accepted": 0}, {"atoms": "Si2–N1", "group": "NH₂", "length_ang": 1.818, "bond_order": 0.63, "charge": -1.01, "hydrogen_bonds_accepted": 1, "angle_from_the_leaving_atom": 91}, {"atoms": "Si2–N3", "group": "NH₃", "length_ang": 1.997, "bond_order": 0.41, "charge": -0.76, "hydrogen_bonds_accepted": 0, "angle_from_the_leaving_atom": 89}, {"atoms": "Si2–F4", "group": "F", "length_ang": 1.746, "bond_order": 0.46, "charge": -0.64, "hydrogen_bonds_accepted": 0, "angle_from_the_leaving_atom": 87}, {"atoms": "Si2–F7", "group": "F", "length_ang": 1.733, "bond_order": 0.48, "charge": -0.66, "hydrogen_bonds_accepted": 0, "angle_from_the_leaving_atom": 172}, {"atoms": "Si2–O10", "group": "OH", "length_ang": 1.747, "bond_order": 0.6, "charge": -0.96, "hydrogen_bonds_accepted": 0, "angle_from_the_leaving_atom": 94}], "other_changing_bonds": [{"atoms": "N5–H22", "length_ang": 1.248, "bond_order": 0.48}, {"atoms": "O9–H22", "length_ang": 1.28, "bond_order": 0.38}]}, {"point": "intermediate 4", "what": "an adduct", "molecules": "Si₂H₁₁N₃OF₂ + OH⁻ + H₂O", "free_energy_at_25_C_kJ_per_mol": {"ωB97M-V": 49.6, "PBE0-D3(BJ)": 52.9, "r²SCAN-D4": 38.8, "LC-ωPBE-D3(BJ)": 53.7, "CCSD(T)": 55.5, "ωB97M-V in C-PCM": 57.3}, "energy_without_thermal_terms_by_ωB97M-V_kJ_per_mol": -44.5, "centre": "Si2", "centre's_charge": 1.83, "centre's_neighbours": [{"atoms": "Si2–N5", "group": "NH₂(Si), which leaves", "length_ang": 1.998, "bond_order": 0.41, "charge": -0.96, "hydrogen_bonds_accepted": 0}, {"atoms": "Si2–N1", "group": "NH₂", "length_ang": 1.812, "bond_order": 0.64, "charge": -1.01, "hydrogen_bonds_accepted": 1, "angle_from_the_leaving_atom": 89}, {"atoms": "Si2–N3", "group": "NH₃", "length_ang": 1.97, "bond_order": 0.44, "charge": -0.77, "hydrogen_bonds_accepted": 0, "angle_from_the_leaving_atom": 88}, {"atoms": "Si2–F4", "group": "F", "length_ang": 1.739, "bond_order": 0.47, "charge": -0.64, "hydrogen_bonds_accepted": 0, "angle_from_the_leaving_atom": 85}, {"atoms": "Si2–F7", "group": "F", "length_ang": 1.719, "bond_order": 0.49, "charge": -0.66, "hydrogen_bonds_accepted": 0, "angle_from_the_leaving_atom": 172}, {"atoms": "Si2–O10", "group": "OH", "length_ang": 1.737, "bond_order": 0.61, "charge": -0.95, "hydrogen_bonds_accepted": 0, "angle_from_the_leaving_atom": 91}]}, {"point": "saddle 5", "what": "Between the two ends of its descents, Si2–N5 breaks.", "unstable_mode_per_cm": "107i", "that_mode_mostly_changes": ["Si2–N5"], "free_energy_at_25_C_kJ_per_mol": {"ωB97M-V": 60.4, "PBE0-D3(BJ)": 69.6, "r²SCAN-D4": 53.4, "LC-ωPBE-D3(BJ)": 71.2, "CCSD(T)": 68.3, "ωB97M-V in C-PCM": 64.3}, "energy_without_thermal_terms_by_ωB97M-V_kJ_per_mol": -25.0, "centre": "Si2", "centre's_charge": 1.85, "centre's_neighbours": [{"atoms": "Si2–N5", "group": "NH₂(Si), which leaves", "length_ang": 2.475, "bond_order": 0.18, "charge": -0.98, "hydrogen_bonds_accepted": 0}, {"atoms": "Si2–N1", "group": "NH₂", "length_ang": 1.761, "bond_order": 0.73, "charge": -1.05, "hydrogen_bonds_accepted": 0, "angle_from_the_leaving_atom": 83}, {"atoms": "Si2–N3", "group": "NH₃", "length_ang": 1.943, "bond_order": 0.48, "charge": -0.76, "hydrogen_bonds_accepted": 0, "angle_from_the_leaving_atom": 79}, {"atoms": "Si2–F4", "group": "F", "length_ang": 1.704, "bond_order": 0.49, "charge": -0.64, "hydrogen_bonds_accepted": 0, "angle_from_the_leaving_atom": 82}, {"atoms": "Si2–F7", "group": "F", "length_ang": 1.72, "bond_order": 0.48, "charge": -0.63, "hydrogen_bonds_accepted": 1, "angle_from_the_leaving_atom": 80}, {"atoms": "Si2–O10", "group": "OH", "length_ang": 1.686, "bond_order": 0.7, "charge": -0.99, "hydrogen_bonds_accepted": 0, "angle_from_the_leaving_atom": 173}]}, {"point": "the products' complex", "molecules": "SiH₅N₂OF₂⁻ + SiH₅N + 2 H₂O", "free_energy_at_25_C_kJ_per_mol": {"ωB97M-V": -11.6, "PBE0-D3(BJ)": -6.6, "r²SCAN-D4": -16.6, "LC-ωPBE-D3(BJ)": -3.1, "CCSD(T)": -10.0, "ωB97M-V in C-PCM": -12.4}, "energy_without_thermal_terms_by_ωB97M-V_kJ_per_mol": -88.7, "centre": "Si2", "centre's_charge": 1.85, "centre's_neighbours": [{"atoms": "Si2–N5", "group": "NH₂(Si), which leaves", "length_ang": 3.826, "bond_order": 0, "charge": -1.01, "hydrogen_bonds_accepted": 1}, {"atoms": "Si2–N1", "group": "NH₂", "length_ang": 1.732, "bond_order": 0.77, "charge": -1.05, "hydrogen_bonds_accepted": 0}, {"atoms": "Si2–N3", "group": "NH₂", "length_ang": 1.745, "bond_order": 0.73, "charge": -1.04, "hydrogen_bonds_accepted": 1}, {"atoms": "Si2–F4", "group": "F", "length_ang": 1.726, "bond_order": 0.47, "charge": -0.67, "hydrogen_bonds_accepted": 0}, {"atoms": "Si2–F7", "group": "F", "length_ang": 1.785, "bond_order": 0.42, "charge": -0.65, "hydrogen_bonds_accepted": 1}, {"atoms": "Si2–O10", "group": "OH", "length_ang": 1.696, "bond_order": 0.67, "charge": -0.94, "hydrogen_bonds_accepted": 0}]}], "barrier": {"at_25_C_kJ_per_mol": {"ωB97M-V": 71.7, "PBE0-D3(BJ)": 73.9, "r²SCAN-D4": 69.0, "LC-ωPBE-D3(BJ)": 74.5, "CCSD(T)": 79.0, "ωB97M-V in C-PCM": 71.0}, "range_over_the_methods_kJ_per_mol": 10.0, "that_range_as_percent_of_ωB97M-V's_barrier": 14, "by_ωB97M-V_it_runs": "from the separate reactants to saddle 1", "its_parts_by_ωB97M-V_kJ_per_mol": {"energy_in_a_vacuum": -30.1, "the_continuum": 30.5, "zero_point_energy": 12.0, "thermal_enthalpy": -4.5, "minus_T_times_entropy": 63.9}, "the_same_rise_by_the_structures'_B3LYP-D4_kJ_per_mol": 78.2}, "rates": [{"celsius": 25, "barrier_by_ωB97M-V_kJ_per_mol": 71.7, "log10_of_the_rate_per_second_with_1_mol_per_L_of_etchant": {"ωB97M-V": 0.2, "PBE0-D3(BJ)": -0.2, "r²SCAN-D4": 0.7, "LC-ωPBE-D3(BJ)": -0.3, "CCSD(T)": -1.0, "ωB97M-V in C-PCM": 0.3}, "log10_of_the_dilute_rate_constant_from_the_separate_reactants_by_ωB97M-V_L_per_mol_s": 0.2}, {"celsius": 80, "barrier_by_ωB97M-V_kJ_per_mol": 83.4, "log10_of_the_rate_per_second_with_1_mol_per_L_of_etchant": {"ωB97M-V": 0.5, "PBE0-D3(BJ)": 0.2, "r²SCAN-D4": 1.1, "LC-ωPBE-D3(BJ)": 0.1, "CCSD(T)": -0.5, "ωB97M-V in C-PCM": 0.6}}], "other_minima": [{"point": "intermediate 5", "what": "an adduct", "molecules": "Si₂H₈N₃F₂⁻ + 3 H₂O", "free_energy_at_25_C_kJ_per_mol": {"ωB97M-V": 5.7, "PBE0-D3(BJ)": 8.9, "r²SCAN-D4": 0.4, "LC-ωPBE-D3(BJ)": 11.9, "CCSD(T)": 7.4, "ωB97M-V in C-PCM": 5.3}, "energy_without_thermal_terms_by_ωB97M-V_kJ_per_mol": -72.0, "centre": "Si2", "centre's_charge": 1.82, "centre's_neighbours": [{"atoms": "Si2–N5", "group": "NH(Si), which leaves", "length_ang": 1.743, "bond_order": 0.73, "charge": -1.19, "hydrogen_bonds_accepted": 0}, {"atoms": "Si2–N1", "group": "NH₂", "length_ang": 1.758, "bond_order": 0.72, "charge": -1.0, "hydrogen_bonds_accepted": 1, "angle_from_the_leaving_atom": 119}, {"atoms": "Si2–N3", "group": "NH₂", "length_ang": 1.761, "bond_order": 0.71, "charge": -1.0, "hydrogen_bonds_accepted": 1, "angle_from_the_leaving_atom": 118}, {"atoms": "Si2–F4", "group": "F", "length_ang": 1.767, "bond_order": 0.43, "charge": -0.65, "hydrogen_bonds_accepted": 1, "angle_from_the_leaving_atom": 90}, {"atoms": "Si2–F7", "group": "F", "length_ang": 1.748, "bond_order": 0.44, "charge": -0.66, "hydrogen_bonds_accepted": 0, "angle_from_the_leaving_atom": 89}]}], "net_reaction": {"about": "That bond's reaction with the neutral reagent, between separate molecules in the continuum with no explicit water, each at 1 mol/L but for water, which is pure. Against eight measured equilibria, ωB97M-V's net reactions are 28 kJ/mol (109%) too favourable for the four in which HF replaces a borate's OH, and 6 (47%) off on average for the rest. Against the NBS tables (Wagman et al., J. Phys. Chem. Ref. Data 11, Suppl. 2, 1982), ωB97M-V in SMD hydrates a lone HF 14 kJ/mol (43%) too weakly, and a water 4 kJ/mol (16%) too strongly, which by itself makes the side with HF too high.", "smiles": "F + N[Si](N)(F)N[SiH3] >> N[SiH3] + N[Si](N)(F)F", "free_energy_at_25_C_kJ_per_mol": {"ωB97M-V": -77.1, "PBE0-D3(BJ)": -72.6, "r²SCAN-D4": -81.5, "LC-ωPBE-D3(BJ)": -72.2, "CCSD(T)": -76.4, "ωB97M-V in C-PCM": -78.3}, "energy_without_thermal_terms_by_ωB97M-V_kJ_per_mol": -70.9}, "other_saddles_or_held_points": {"about": "These are the structures' own B3LYP-D4 energies, with no thermal terms, above the reactants' complex. None is on the paths above.", "list": [{"between": ["the reactants' complex", "intermediate 5"], "is_a_saddle": true, "energy_kJ_per_mol": 31.4, "changing_bonds_ang": ["Si–F 2.53"]}, {"between": ["intermediate 5", "an adduct"], "is_a_saddle": true, "energy_kJ_per_mol": 35.8, "changing_bonds_ang": ["N–H 1.15", "O–H 1.44"]}, {"between": ["an adduct", "an adduct"], "is_a_saddle": true, "energy_kJ_per_mol": 42.6, "changing_bonds_ang": ["N–H 1.20", "O–H 1.35"]}, {"between": ["intermediate 4", "an adduct"], "is_a_saddle": true, "energy_kJ_per_mol": 48.8, "changing_bonds_ang": ["N–H 1.33", "O–H 1.19"]}, {"between": ["intermediate 4", "an adduct"], "is_a_saddle": true, "energy_kJ_per_mol": 50.9, "changing_bonds_ang": ["N–H 1.28", "O–H 1.23"]}, {"between": ["the products' complex", "an adduct"], "is_a_saddle": true, "energy_kJ_per_mol": 73.9, "changing_bonds_ang": ["Si–N 2.94"]}]}, "starts_in_the_search": 9123, "series": ["Si–NHSiH₃, with NH₂ or F on the centre, in which what changes is the number of F groups on the centre", "Si(NH₂)₂F–NHSiH₃ with each etchant"], "structures_ang": {"the separate cluster": ["N 1.978 -0.869 -0.623", "Si 0.960 0.347 0.002", "N 0.680 -0.005 1.632", "F 1.819 1.703 -0.305", "N -0.572 0.676 -0.695", "Si -2.114 -0.007 -0.296", "H 1.685 -1.843 -0.571", "H 2.507 -0.700 -1.476", "H 1.382 -0.459 2.212", "H -0.009 0.494 2.191", "H -0.570 1.290 -1.511", "H -3.070 0.368 -1.366", "H -2.635 0.493 1.004", "H -2.042 -1.488 -0.196"], "the reactants' complex": ["N -1.943 -1.264 0.919", "Si -0.265 -1.521 0.705", "N 0.487 -1.130 2.193", "F 0.041 -3.080 0.299", "N 0.375 -0.672 -0.619", "Si 1.136 -1.259 -2.056", "F 0.074 2.162 -0.312", "O -2.379 1.621 0.511", "O 0.954 2.955 -2.617", "O 0.975 1.774 2.145", "H -2.561 -1.538 0.155", "H 0.292 0.358 -0.557", "H 1.473 -1.371 2.298", "H 1.286 2.152 -3.044", "H -2.366 -1.536 1.808", "H 1.503 -0.085 -2.886", "H 2.368 -2.040 -1.766", "H 0.241 -2.143 -2.849", "H -2.283 0.663 0.708", "H -1.482 1.877 0.180", "H 0.619 2.644 -1.730", "H -0.009 -1.355 3.057", "H 0.669 1.978 1.225", "H 0.795 0.812 2.234"], "saddle 1": ["N 0.924 -0.365 1.645", "Si -0.364 0.536 0.901", "N -1.945 -0.074 0.650", "F -0.789 1.349 2.323", "N 0.118 1.918 -0.040", "Si 1.645 2.322 -0.711", "F -0.385 -3.043 -0.647", "O -0.129 -3.038 1.986", "O -1.398 0.425 -2.940", "O 0.070 -0.670 -0.838", "H 1.316 0.049 2.490", "H -0.517 2.711 0.072", "H -2.611 -0.060 1.417", "H -1.714 -0.332 -3.454", "H 1.674 -0.739 1.068", "H 2.606 2.935 0.252", "H 1.474 3.289 -1.826", "H 2.291 1.088 -1.230", "H -0.262 -3.147 1.009", "H 0.213 -2.113 2.037", "H -0.903 0.025 -2.188", "H -2.176 -0.774 -0.046", "H -0.116 -1.710 -0.756", "H 0.975 -0.581 -1.174"], "intermediate 1": ["N 1.024 0.912 0.451", "Si -0.410 0.051 -0.123", "N -0.209 -1.182 -1.364", "F -0.615 1.263 -1.377", "N -1.984 0.455 0.516", "Si -3.041 1.680 -0.060", "F -0.451 -0.719 3.498", "O 2.454 -1.796 -2.050", "O 3.555 0.105 -0.309", "O -0.203 -1.220 1.181", "H 1.180 0.851 1.457", "H -2.319 -0.085 1.311", "H -0.533 -2.115 -1.116", "H 3.939 -0.284 0.491", "H 1.059 1.895 0.182", "H -3.520 1.471 -1.454", "H -2.467 3.052 -0.003", "H -4.246 1.673 0.819", "H 2.968 -1.188 -1.476", "H 1.512 -1.578 -1.810", "H 2.622 0.376 -0.040", "H -0.581 -0.937 -2.280", "H 0.602 -1.748 1.080", "H -0.336 -0.930 2.478"], "saddle 2": ["N 1.352 0.688 -0.726", "Si 0.432 0.116 0.672", "N -0.728 -1.252 0.460", "F -0.890 1.179 0.137", "N 0.443 0.989 2.186", "Si -0.515 2.355 2.599", "F -3.052 -1.925 -2.678", "O -0.869 -2.249 -1.856", "O 0.964 -0.662 -3.088", "O 1.655 -1.060 1.136", "H 2.365 0.590 -0.657", "H 1.135 1.639 -1.023", "H -0.790 -1.779 -0.799", "H -1.691 -0.974 0.659", "H 1.093 -0.148 -2.228", "H -1.979 2.090 2.647", "H -0.316 3.531 1.709", "H -0.111 2.779 3.971", "H -0.236 -1.725 -2.411", "H -1.930 -2.081 -2.264", "H 0.562 -0.030 -3.703", "H 1.084 0.654 2.901", "H 2.529 -0.678 1.292", "H -0.506 -2.046 1.064"], "intermediate 2": ["N 0.164 -0.090 1.558", "Si 0.106 -0.710 -0.074", "N -1.272 0.717 -0.489", "F 1.216 -1.971 0.336", "N -1.018 -1.903 -0.658", "Si -0.790 -3.612 -0.629", "F 1.838 2.459 -1.016", "O 2.319 1.833 1.532", "O -0.326 3.539 -0.166", "O 1.139 -0.037 -1.192", "H 0.483 -0.740 2.274", "H -0.614 0.457 1.923", "H -0.959 1.679 -0.277", "H -1.505 0.711 -1.486", "H -1.909 -1.598 -1.044", "H -0.619 -4.172 0.738", "H 0.358 -4.086 -1.446", "H -2.022 -4.221 -1.205", "H 2.239 2.127 0.591", "H 1.593 1.164 1.607", "H -0.160 3.764 0.761", "H 0.547 3.175 -0.502", "H 1.347 0.937 -1.148", "H -2.154 0.578 0.014"], "saddle 3": ["N -1.003 -0.489 1.373", "Si -0.038 -0.252 -0.127", "N -0.893 1.546 -0.243", "F 1.008 -1.512 0.382", "N -1.049 -1.045 -1.336", "Si -0.847 -1.095 -3.035", "F 1.382 1.071 1.124", "O 3.316 -0.504 1.827", "O -0.107 1.275 3.292", "O 1.106 0.311 -1.287", "H -0.921 -1.440 1.734", "H -2.000 -0.303 1.252", "H -0.345 2.204 0.319", "H -0.891 1.890 -1.206", "H -1.854 -1.553 -0.977", "H 0.402 -1.771 -3.489", "H -0.844 0.251 -3.677", "H -1.989 -1.855 -3.617", "H 2.595 0.139 1.579", "H 2.972 -1.334 1.460", "H 0.637 1.456 2.677", "H -0.563 0.591 2.718", "H 1.785 0.832 -0.836", "H -1.859 1.586 0.093"], "intermediate 3": ["N 1.627 0.492 0.592", "Si 0.284 -0.683 1.009", "N -1.097 0.790 0.830", "F 1.331 -2.049 1.233", "N 0.001 -1.099 -0.773", "Si -1.304 -2.086 -1.300", "F -1.098 -1.686 1.440", "O -0.173 1.249 -2.355", "O 0.972 2.894 -0.363", "O 0.419 -0.207 2.705", "H 2.212 0.139 -0.168", "H 2.256 0.619 1.386", "H 0.878 -1.373 -1.221", "H -1.992 0.495 1.227", "H -0.803 1.623 1.343", "H -1.362 -3.481 -0.772", "H -2.608 -1.441 -0.996", "H -1.225 -2.229 -2.786", "H -0.114 0.413 -1.814", "H 0.227 1.928 -1.768", "H 1.804 3.324 -0.611", "H 1.248 1.983 0.046", "H -0.211 -0.694 3.251", "H -1.274 1.078 -0.134"], "saddle 4": ["N 1.648 0.495 -1.047", "Si 0.660 1.041 0.378", "N -0.896 1.371 -0.830", "F -0.436 1.526 1.648", "N 0.020 -0.759 0.654", "Si -0.735 -1.144 2.196", "F 0.993 2.715 0.078", "O 0.306 -0.935 -2.989", "O -1.637 -1.415 -1.137", "O 1.967 0.875 1.526", "H 2.161 1.275 -1.462", "H 2.364 -0.179 -0.769", "H -1.454 0.530 -1.028", "H -0.581 1.738 -1.731", "H 0.814 -1.389 0.502", "H 0.022 -0.662 3.375", "H -0.812 -2.628 2.297", "H -2.118 -0.619 2.225", "H 0.829 -0.384 -2.326", "H -0.461 -1.228 -2.436", "H -2.030 -2.267 -0.902", "H -0.793 -1.120 -0.220", "H 1.691 1.095 2.425", "H -1.522 2.069 -0.425"], "intermediate 4": ["N 1.649 0.559 -1.046", "Si 0.663 1.097 0.376", "N -0.878 1.358 -0.823", "F -0.452 1.487 1.652", "N 0.053 -0.787 0.636", "Si -0.707 -1.210 2.193", "F 0.963 2.775 0.148", "O 0.442 -1.273 -2.769", "O -1.816 -1.225 -1.341", "O 1.951 0.864 1.518", "H 1.926 1.348 -1.633", "H 2.524 0.120 -0.754", "H -1.406 0.482 -1.027", "H -0.578 1.740 -1.723", "H 0.873 -1.380 0.472", "H 0.090 -0.711 3.331", "H -0.759 -2.693 2.270", "H -2.087 -0.688 2.209", "H 0.911 -0.615 -2.174", "H -0.441 -1.376 -2.313", "H -2.433 -1.920 -1.075", "H -0.639 -1.052 -0.130", "H 1.687 1.070 2.424", "H -1.535 2.031 -0.423"], "saddle 5": ["N -1.349 1.493 -1.355", "Si -0.739 0.235 -0.284", "N 0.439 -0.793 0.869", "F -1.077 1.175 1.097", "N 1.306 1.628 -0.304", "Si 1.444 2.799 0.990", "F 0.119 -0.507 -1.576", "O -1.013 -3.140 0.750", "O 0.202 -3.358 -1.568", "O -2.017 -0.859 -0.170", "H -1.593 1.182 -2.293", "H -2.117 2.047 -0.981", "H 1.369 -0.939 0.470", "H 0.016 -1.742 1.023", "H -0.270 -3.396 -0.677", "H 0.283 3.712 0.928", "H 1.493 2.078 2.283", "H 2.683 3.618 0.885", "H 2.139 1.051 -0.447", "H -1.407 -3.808 1.328", "H 0.241 -2.401 -1.744", "H 0.566 -0.357 1.785", "H 1.059 2.041 -1.205", "H -1.779 -1.759 0.199"], "the products' complex": ["N -0.563 0.352 -1.736", "Si 0.805 1.294 -1.247", "N 1.535 1.155 0.333", "F 1.893 0.117 -1.886", "N 0.285 -1.434 1.385", "Si 0.765 -2.793 0.415", "F -0.305 2.533 -0.601", "O -2.188 1.966 1.295", "O -2.425 -0.826 1.214", "O 1.421 2.432 -2.343", "H -1.461 -1.092 1.259", "H -1.475 0.529 -1.326", "H 0.669 -0.520 1.078", "H 1.388 1.904 1.005", "H -2.289 0.987 1.255", "H 2.234 -2.911 0.200", "H 0.296 -4.027 1.093", "H 0.122 -2.687 -0.917", "H 0.467 -1.538 2.386", "H -1.507 2.170 0.620", "H -0.439 -0.635 -1.942", "H -2.710 -1.081 0.324", "H 0.992 3.294 -2.253", "H 2.490 0.811 0.388"], "intermediate 5": ["N 0.713 2.131 0.777", "Si 0.104 0.760 -0.137", "N -0.685 0.937 -1.702", "F -1.463 0.932 0.662", "N 0.281 -0.842 0.528", "Si 1.573 -1.937 0.252", "F 1.654 0.578 -0.926", "O -1.752 -1.529 -2.370", "O 1.861 1.088 3.100", "O -3.312 -1.000 -0.062", "H 1.488 2.641 0.354", "H 0.018 2.796 1.114", "H -0.088 1.248 -2.467", "H -1.547 1.481 -1.711", "H -0.479 -1.182 1.113", "H 2.898 -1.455 0.727", "H 1.268 -3.184 1.009", "H 1.745 -2.329 -1.175", "H -1.298 -0.655 -2.160", "H -1.090 -2.207 -2.165", "H 1.449 1.473 2.273", "H 2.234 1.850 3.567", "H -2.851 -1.301 -0.875", "H -2.722 -0.295 0.274"]}, "run_times": ["search by a learned potential (OrbMol-v2) plus a model of solvation (24 atoms): 726 s on 32 vCPUs (AMD EPYC).", "convergence of saddles, with the descents to their ends, by B3LYP-D4 in C-PCM water, in PySCF, 12 runs (24 atoms): 227 to 694 s each on 8 vCPUs (AMD EPYC, Intel Xeon).", "relaxation of the lowest candidates by B3LYP-D4 in C-PCM water, in PySCF, 8 runs (24 atoms): 255 to 431 s each on 8 vCPUs (AMD EPYC, Intel Xeon).", "vibrations by B3LYP-D4 in C-PCM water, in PySCF, 13 runs (14 to 24 atoms): 147 to 692 s each on 16 vCPUs (AMD EPYC, Intel Xeon).", "search by a learned potential (OrbMol-v2) plus a model of solvation, 2 runs (10 to 14 atoms): 170 to 185 s each on 16 vCPUs (AMD EPYC, Intel Xeon).", "relaxation of the lowest candidates by B3LYP-D4 in C-PCM water, in PySCF, 5 runs (2 to 14 atoms): 12 to 169 s each on 4 vCPUs (AMD EPYC, Intel Xeon).", "vibrations by B3LYP-D4 in C-PCM water, in PySCF, 4 runs (2 to 10 atoms): 7 to 103 s each on 4 vCPUs (AMD EPYC, Intel Xeon).", "search by a learned potential (OrbMol-v2) plus a model of solvation, 3 runs (2 to 9 atoms): 11 to 204 s each on 4 vCPUs (AMD EPYC).", "def2-TZVPD single points in PySCF, in four functionals in SMD water, and in ωB97M-V also in C-PCM and a vacuum, 17 runs (2 to 24 atoms): 11 to 1,190 s each on 4 vCPUs (AMD EPYC, Intel Xeon)."]}